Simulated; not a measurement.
{"formula": "CaMg11Ag", "space_group": "C2/m", "property": "optical response and colour of a metal", "method": {"name": "r²SCAN", "program": "dft", "known_error": "In our tests on 21 metals, its reflectance near 633 nm missed the measured one by 4 percentage points in the median, but by 19 to 28 in copper, TiN and AuAl₂, and in an earlier test by 38 in VN."}, "notes": ["The spectrum is that of independent particles, without local fields or spin–orbit coupling. The free electrons' damping isn't calculated, but taken as 0.1 eV. The transitions between bands are smeared by 0.1 eV, and their lifetimes, which would smooth peaks and dips, are left out.", "A reflectance is a flat surface's at normal incidence, and the colour is that of its mirror reflection in daylight. They and ε are means over polarisations. The film is free-standing and has that mean ε, and the sunlight is AM1.5G. The sphere is far smaller than the wavelength, and a value for a range is a mean over photon energy.", "The lowest plasmon is taken as the first energy at which ε₁ rises through zero with an ε₂ under 2, or under 5 if that zero is sharp. The strongest peak of energy loss can lie far higher. Over 8 eV ε₁ often grazes zero, so the plasmon can be many eV wide, and another zero could have counted. Its energy hasn't been tested against measurement."], "values": {"unscreened_plasma_energy_of_free_electrons_eV": 5.22, "least_unscreened_plasma_energy_over_polarisations_eV": 5.05, "polarisation_of_plasmon_and_onset": "none, as they are those of the mean ε", "lowest_plasmon_eV": 10.28, "interband_onset_eV": null, "reflectance_percent": {"450 nm": 83, "550 nm": 83, "633 nm": 82, "650 nm": 82}, "permittivity_at_633_nm": {"ε1": -24, "ε2": 15}, "interband_ε2": {"0.5 eV": 140, "0.75 eV": 65, "1 eV": 43, "1.25 eV": 34, "1.5 eV": 27, "2 eV": 14, "3 eV": 4.1, "5 eV": 1.1}, "plasmonic_quality_−ε1/ε2_at_633_nm": 1.6, "colour_CIELAB": {"L*": 93, "a*": 0, "b*": 0, "C*": 0}, "sunlight_absorbed_by_an_opaque_piece_percent": 17, "daylight_through_a_10_nm_film_percent": 25, "width_of_hyperbolic_range_eV": 0.0, "absorption_of_a_small_sphere_in_water_um2_per_um3": {"400 to 700 nm": 9.6, "700 to 1350 nm": 2.4}, "mean_interband_ε2_from_800_to_2500_nm": 53}, "structure": {"cell": {"a": 5.768, "b": 14.526, "c": 7.745, "beta": 110.81}, "sites": [["Ca", "2a", 0, 0, 0], ["Mg", "2c", 0, 0, 0.5], ["Mg", "4e", 0.25, 0.25, 0], ["Mg", "8j", 0.1, 0.3948, 0.2191], ["Mg", "8j", 0.1807, 0.173, 0.3573], ["Ag", "2d", 0, 0.5, 0.5]], "relaxed_in": "r²SCAN", "starting_structure": "a calculated one from the Alexandria database"}, "ground_state": {"method": "r²SCAN", "program": "dft", "energy_above_hull_meV_per_atom": 14, "magnetic_order": "none"}, "notes_on_the_results": {"notes": ["The free electrons' plasma energy is 5.22 eV (5.5 at 12° from a, 5.1 at 33° from c and 5.0 along b). With the transitions between bands, the lowest plasmon lies at 10.28 eV, where the mean ε₁ rises through zero and ε₂, with the free electrons' part, is 0.21.", "The mean ε₂ of the transitions between bands is already over 1 at 0.3 eV, the lowest energy that is looked at, so no onset is given. A clear window, in which it stays under 1 just above the plasmon, is looked for only where the plasmon lies under 5 eV.", "At 633 nm, depending on the polarisation, the reflectance runs from 81 to 83%, a contrast of 2 points.", "The absorption of a small sphere of it in water has no strong, clear peak between 0.5 and 5 eV, but rises to 469 μm² per μm³ by 5 eV. The sphere's plasmon needs ε₁ near −3.5 and a small ε₂."]}, "run_times": {"this_property": ["r²SCAN single point with independent-particle optics (13 atoms, 240 k-points, 163 bands, k·p interpolation between the k-points): 83 s on 16 vCPUs (AMD EPYC)."]}}